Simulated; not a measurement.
{"material": "amorphous Sc₀.₅Si₀.₅O₁.₅N₀.₁₇ on 4H-SiC", "family": "amorphous insulators on GaN and silicon carbide", "design": {"channel": "4H-SiC", "host": "Sc", "guest": "Si", "share": 0.5, "nitrogen": 0.1}, "what": "one cell of amorphous Sc₀.₅Si₀.₅O₁.₅N₀.₁₇", "formula": "Sc21N7O63Si21", "method": "Quenched from the melt with the learned potential PET-MAD, which also gave the vibrations, and relaxed with its cell in r²SCAN (our DFT code). The gap with vibrations is from one snapshot, so its difference from the gap at rest is noisy. A gap is at Γ. It passes over one filled level for every 20 anions, and up to as many empty ones that are spread over fewer than ten atoms. The optical permittivity is from r²SCAN in VASP.", "check_against_measurements": {"summary": "Barriers for holes were compared with 18 photoemission values from three groups, mostly of simple oxides on GaN. A change of insulator within one group's values was 0.63 eV off, against 1.03 eV for predicting no change, but among the metal oxides alone it was hardly better than predicting no change. Barriers for electrons failed the same check (1.6 eV off, no better than no change), and oxynitrides, the interface's own dipole and the other properties are unchecked.", "properties": {"barrier for holes": {"bar": "missed, with an error in a change of 0.63 eV, where 0.5 was allowed and predicting no change gives 1.03", "least_change_taken_as_resolved": "0.65 eV"}}, "failed": {"barrier for electrons": "an error in a change of 1.63 eV, against a bar of 0.50 and 1.60 for predicting no change"}}, "known_limit": "Against 12 measured cases on GaN and SiC, ten of this method's conduction edges were within about 0.8 eV, as often high as low. MgO's was about 3 eV too low, and that of an oxide of Al and Ti 1.5 eV too high. So a change in the barrier for electrons between insulators was no better than predicting none.", "caveats": ["By our own rule, a cell is partly crystallised if its cations' strongest Bragg peak is over half a perfect crystal's. Glassy ones have 0.15 to 0.4 of it, and some lie between.", "The hybrid's gaps of these glasses can miss those of real films by about 2 eV either way. Silica's is 9.9 eV against a measured 8.9 (Afanas'ev and Stesmans, 2000), and MgO's barriers on GaN are 2.3 eV for holes and 0.1 for electrons, against a measured 1.2 and 2.8 (Supardan and colleagues, 2019)."], "quench_ps": 13.8, "partly_crystallised": false, "density_g_cm3": 2.889, "optical_permittivity_zz": 3.127, "gap_ev": {"r2scan": 4.278, "hse06": 4.991, "dielectric_dependent_pbe0": 6.422, "dielectric_dependent_pbe0_with_vibrations": 6.394}, "cations": {"Sc": {"anions_around": 5.524, "median_bond_angstrom": 2.109}, "Si": {"anions_around": 4.0, "median_bond_angstrom": 1.643}}, "largest_force_left_ev_angstrom": 0.039, "structure_from_learned_potential": {"lattice_angstrom": [[11.509, 0.0, 0.0], [0.0, 11.509, 0.0], [0.0, 0.0, 11.509]], "sites_fractional": [["O", 0.1451, 0.5464, 0.2966], ["Sc", 0.3857, 0.03, 0.3044], ["Sc", 0.6397, 0.2885, 0.6954], ["Sc", 0.9751, 0.7823, 0.3925], ["Si", 0.8594, 0.7504, 0.9073], ["O", 0.9847, 0.3492, 0.8835], ["O", 0.9436, 0.1075, 0.5184], ["O", 0.5479, 0.9534, 0.7464], ["Si", 0.0486, 0.7933, 0.0562], ["N", 0.6929, 0.041, 0.4074], ["O", 0.5409, 0.6742, 0.8045], ["Si", 0.2837, 0.5668, 0.2922], ["Sc", 0.9404, 0.0568, 0.0916], ["O", 0.8105, 0.3016, 0.7193], ["O", 0.813, 0.0754, 0.2059], ["O", 0.0216, 0.4686, 0.0669], ["O", 0.0891, 0.1268, 0.1491], ["O", 0.3474, 0.7891, 0.6134], ["O", 0.3025, 0.1832, 0.2402], ["Sc", 0.4285, 0.7337, 0.1264], ["Si", 0.5689, 0.1027, 0.4603], ["Si", 0.244, 0.6558, 0.9228], ["Sc", 0.6166, 0.4907, 0.0896], ["Sc", 0.4666, 0.294, 0.2401], ["O", 0.8563, 0.3514, 0.2585], ["O", 0.1641, 0.0911, 0.5806], ["Si", 0.1619, 0.2023, 0.2455], ["O", 0.0773, 0.811, 0.198], ["O", 0.851, 0.8917, 0.3383], ["Sc", 0.2567, 0.6565, 0.531], ["O", 0.9415, 0.833, 0.8175], ["Si", 0.6126, 0.7201, 0.9177], ["O", 0.8928, 0.6291, 0.8499], ["O", 0.0064, 0.5114, 0.7086], ["O", 0.5754, 0.1895, 0.1585], ["O", 0.9432, 0.8315, 0.5524], ["Si", 0.5263, 0.5751, 0.7036], ["N", 0.025, 0.0585, 0.7765], ["Si", 0.1593, 0.0605, 0.7196], ["O", 0.3412, 0.349, 0.7728], ["Si", 0.0588, 0.4287, 0.6099], ["O", 0.1155, 0.1887, 0.3798], ["Sc", 0.6968, 0.7064, 0.2349], ["Si", 0.2833, 0.4722, 0.738], ["O", 0.2308, 0.3012, 0.9737], ["O", 0.9915, 0.4709, 0.4923], ["O", 0.6873, 0.835, 0.5763], ["N", 0.5444, 0.8094, 0.0087], ["Si", 0.75, 0.9797, 0.2903], ["Sc", 0.0125, 0.4702, 0.2373], ["O", 0.678, 0.896, 0.1922], ["O", 0.0501, 0.2847, 0.5971], ["O", 0.4882, 0.1766, 0.3678], ["O", 0.1213, 0.3311, 0.2059], ["O", 0.2245, 0.1615, 0.7875], ["Sc", 0.6807, 0.0093, 0.8316], ["Si", 0.202, 0.8054, 0.2853], ["O", 0.4746, 0.3778, 0.0528], ["O", 0.3499, 0.6205, 0.0137], ["O", 0.2984, 0.7564, 0.8397], ["O", 0.5941, 0.1855, 0.5701], ["O", 0.6154, 0.0333, 0.0035], ["N", 0.2988, 0.7077, 0.2423], ["O", 0.9178, 0.6205, 0.3556], ["Si", 0.5734, 0.9288, 0.0868], ["O", 0.4603, 0.938, 0.1741], ["O", 0.668, 0.6058, 0.9772], ["Sc", 0.96, 0.6988, 0.6804], ["Si", 0.0708, 0.1674, 0.5087], ["Sc", 0.5117, 0.8753, 0.6103], ["N", 0.2176, 0.5246, 0.8579], ["O", 0.144, 0.7218, 0.6692], ["O", 0.3366, 0.5627, 0.4227], ["O", 0.4146, 0.1784, 0.9093], ["O", 0.6776, 0.7, 0.3966], ["O", 0.3835, 0.5583, 0.6827], ["Sc", 0.3192, 0.4456, 0.0436], ["Si", 0.7513, 0.4394, 0.2946], ["Sc", 0.9034, 0.1623, 0.6826], ["Si", 0.2506, 0.8043, 0.7174], ["O", 0.7049, 0.3438, 0.0258], ["O", 0.7882, 0.0368, 0.6867], ["O", 0.1994, 0.4631, 0.6175], ["O", 0.7613, 0.5458, 0.2019], ["N", 0.8213, 0.6323, 0.5786], ["O", 0.2232, 0.9383, 0.7365], ["O", 0.05, 0.9286, 0.9931], ["O", 0.8563, 0.0112, 0.9328], ["O", 0.7299, 0.798, 0.8757], ["O", 0.9032, 0.7692, 0.0423], ["Sc", 0.8153, 0.9581, 0.5332], ["Sc", 0.8189, 0.2998, 0.9009], ["Sc", 0.5575, 0.2138, 0.9872], ["Si", 0.8722, 0.5488, 0.4714], ["O", 0.5838, 0.4509, 0.7234], ["O", 0.3445, 0.4605, 0.2167], ["O", 0.6648, 0.1941, 0.8459], ["O", 0.5727, 0.6458, 0.5891], ["N", 0.1167, 0.6927, 0.9821], ["O", 0.4759, 0.9917, 0.4778], ["Sc", 0.0308, 0.5219, 0.8951], ["Sc", 0.0578, 0.2976, 0.0352], ["O", 0.8932, 0.2152, 0.045], ["O", 0.2451, 0.9373, 0.2997], ["Sc", 0.7476, 0.2396, 0.1666], ["Si", 0.9725, 0.9634, 0.8694], ["Si", 0.3037, 0.2443, 0.8638], ["Si", 0.6951, 0.6988, 0.536], ["O", 0.7655, 0.464, 0.4313], ["O", 0.5513, 0.6335, 0.1871], ["O", 0.1497, 0.7636, 0.4134], ["O", 0.6292, 0.3791, 0.2597]]}, "structure_after_r2scan": {"lattice_angstrom": [[11.465, 0.071, -0.29], [0.071, 11.4, 0.057], [-0.29, 0.057, 11.619]], "sites_fractional": [["O", 0.1366, 0.5521, 0.2767], ["Sc", 0.3893, 0.0297, 0.2984], ["Sc", 0.6328, 0.2885, 0.6929], ["Sc", 0.9834, 0.7932, 0.4018], ["Si", 0.8581, 0.7499, 0.9048], ["O", 0.9811, 0.34, 0.8799], ["O", 0.9349, 0.1095, 0.5157], ["O", 0.5459, 0.9575, 0.7426], ["Si", 0.0539, 0.7921, 0.0535], ["N", 0.6945, 0.0412, 0.4021], ["O", 0.5377, 0.6764, 0.8069], ["Si", 0.2776, 0.5638, 0.2894], ["Sc", 0.939, 0.0492, 0.0895], ["O", 0.8023, 0.301, 0.7213], ["O", 0.8177, 0.0687, 0.205], ["O", 0.0126, 0.4622, 0.0569], ["O", 0.0884, 0.1197, 0.1484], ["O", 0.346, 0.7889, 0.6161], ["O", 0.2983, 0.182, 0.2437], ["Sc", 0.438, 0.7326, 0.1348], ["Si", 0.5726, 0.1024, 0.4552], ["Si", 0.2467, 0.6578, 0.9244], ["Sc", 0.6242, 0.494, 0.091], ["Sc", 0.4709, 0.297, 0.2357], ["O", 0.8632, 0.3387, 0.2654], ["O", 0.1565, 0.096, 0.5813], ["Si", 0.1577, 0.1978, 0.2472], ["O", 0.0832, 0.8136, 0.1934], ["O", 0.8471, 0.8848, 0.3396], ["Sc", 0.2569, 0.6504, 0.5354], ["O", 0.936, 0.8336, 0.8154], ["Si", 0.6121, 0.722, 0.9205], ["O", 0.8913, 0.6282, 0.8478], ["O", 0.0058, 0.5075, 0.7109], ["O", 0.5795, 0.1875, 0.1583], ["O", 0.9448, 0.8331, 0.5574], ["Si", 0.5244, 0.5791, 0.7065], ["N", 0.0253, 0.0581, 0.7734], ["Si", 0.1576, 0.0636, 0.7187], ["O", 0.3505, 0.3497, 0.7887], ["Si", 0.0591, 0.4344, 0.6091], ["O", 0.1071, 0.1834, 0.3768], ["Sc", 0.721, 0.7046, 0.2541], ["Si", 0.2865, 0.4714, 0.7461], ["O", 0.2284, 0.3007, 0.9746], ["O", 0.0037, 0.5036, 0.4948], ["O", 0.6846, 0.8383, 0.5788], ["N", 0.5408, 0.808, 0.0078], ["Si", 0.7493, 0.9788, 0.2881], ["Sc", 0.0051, 0.4662, 0.2223], ["O", 0.6779, 0.8922, 0.192], ["O", 0.0383, 0.2934, 0.5828], ["O", 0.4916, 0.1787, 0.3616], ["O", 0.115, 0.3274, 0.2038], ["O", 0.2219, 0.1701, 0.782], ["Sc", 0.6801, 0.0121, 0.8298], ["Si", 0.2076, 0.8035, 0.2848], ["O", 0.4763, 0.379, 0.0564], ["O", 0.355, 0.6223, 0.0184], ["O", 0.2978, 0.7573, 0.841], ["O", 0.5985, 0.1826, 0.566], ["O", 0.6196, 0.0316, 0.0027], ["N", 0.3054, 0.7051, 0.2446], ["O", 0.8976, 0.6458, 0.3613], ["Si", 0.5726, 0.928, 0.0837], ["O", 0.4612, 0.9389, 0.1679], ["O", 0.6746, 0.6062, 0.977], ["Sc", 0.9592, 0.6984, 0.6835], ["Si", 0.0609, 0.1702, 0.5035], ["Sc", 0.5082, 0.8762, 0.6087], ["N", 0.2207, 0.5248, 0.8611], ["O", 0.1443, 0.7208, 0.6669], ["O", 0.3207, 0.5517, 0.4244], ["O", 0.4069, 0.1661, 0.924], ["O", 0.6639, 0.6983, 0.4031], ["O", 0.3806, 0.5588, 0.686], ["Sc", 0.3197, 0.4472, 0.0425], ["Si", 0.7613, 0.431, 0.2979], ["Sc", 0.9006, 0.1675, 0.6793], ["Si", 0.2512, 0.805, 0.7162], ["O", 0.7046, 0.3425, 0.0267], ["O", 0.7872, 0.0405, 0.6867], ["O", 0.2006, 0.4575, 0.626], ["O", 0.7791, 0.5379, 0.2056], ["N", 0.816, 0.6324, 0.584], ["O", 0.2265, 0.9413, 0.7341], ["O", 0.0532, 0.9279, 0.9892], ["O", 0.8582, 0.0152, 0.9256], ["O", 0.7265, 0.8011, 0.8769], ["O", 0.908, 0.7696, 0.0383], ["Sc", 0.8114, 0.9592, 0.5368], ["Sc", 0.813, 0.2992, 0.9016], ["Sc", 0.5564, 0.2134, 0.9879], ["Si", 0.8708, 0.5622, 0.4733], ["O", 0.5843, 0.4537, 0.7248], ["O", 0.3422, 0.4589, 0.2166], ["O", 0.6567, 0.1966, 0.8453], ["O", 0.5658, 0.6526, 0.594], ["N", 0.1196, 0.6899, 0.9813], ["O", 0.4798, 0.9915, 0.4714], ["Sc", 0.031, 0.5163, 0.8918], ["Sc", 0.0569, 0.2887, 0.0321], ["O", 0.8911, 0.2112, 0.0452], ["O", 0.25, 0.9359, 0.3017], ["Sc", 0.7517, 0.2348, 0.166], ["Si", 0.9728, 0.9645, 0.8654], ["Si", 0.3019, 0.2422, 0.8707], ["Si", 0.6885, 0.7007, 0.5407], ["O", 0.7791, 0.4612, 0.4319], ["O", 0.5711, 0.6346, 0.1878], ["O", 0.1578, 0.7604, 0.411], ["O", 0.6359, 0.3783, 0.2591]]}, "run_times": ["r²SCAN and HSE06 on the channel's crystal in our DFT code (8 atoms): 8 s on 16 vCPUs (Intel Xeon).", "melt, quench and vibrations of the glass with PET-MAD, 6 runs (112 atoms): 2,454 to 2,756 s each on 4 vCPUs (AMD EPYC).", "r²SCAN relaxation of the glass in our DFT code, 6 runs (112 atoms): 258 to 457 s each on 16 vCPUs (Intel Xeon).", "levels of the glass in our DFT code, once with HSE06 and twice with dielectric-dependent PBE0, 6 runs (112 atoms): 338 to 766 s each on 16 vCPUs (Intel Xeon).", "melt and quench of the insulator on the channel with PET-MAD, 10 runs (286 atoms): 580 to 1,514 s each on 16 vCPUs (AMD EPYC, Intel Xeon).", "r²SCAN relaxation of the stack in our DFT code, 10 runs (382 atoms): 245 to 644 s each on 16 vCPUs (Intel Xeon)."]}